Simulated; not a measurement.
{"formula": "ZrPt2In7", "space_group": "I4/mmm", "property": "Bader charges", "method": {"name": "r²SCAN, with Bader's analysis of the density", "program": "our DFT code", "known_error": "In our tests on over 100 crystals, our DFT code's and VASP's mean charges of an element differed by 0.01 e in the median, and by about 0.3 e at most, in perchlorates, where our DFT code's match a calculation with all the electrons."}, "notes": ["Sites are numbered by element in the order of the structure's list, and are given only where an element's atoms differ by 0.05 e or more.", "A Bader charge is not an oxidation state: in a salt it's usually smaller, and in an alloy it also counts how the atoms share the space.", "Our own script averages the atoms' charges, and gives any maximum of the density on a bond between two like atoms of a non-metal or metalloid to those atoms.", "Electrons between the atoms, as in an electride, count as an atom's unless the density has a maximum there.", "The values leave out spin–orbit coupling."], "structure": {"cell": {"a": 4.545, "c": 21.33}, "sites": [["Zr", "2a", 0, 0, 0], ["Pt", "4e", 0, 0, 0.1728], ["In", "2b", 0, 0, 0.5], ["In", "4d", 0, 0.5, 0.25], ["In", "8g", 0, 0.5, 0.1029]], "relaxed_in": "r²SCAN", "starting_structure": "a calculated one, made by putting other elements into a structure from the Materials Project or the Crystallography Open Database and relaxing it with the learned potential PET-OMat"}, "values": {"mean_charges_e": {"Zr": 1.19, "Pt": -1.35, "In": 0.22}, "charges_of_unlike_sites_e": {"In1": -0.41, "In2": 0.69, "In3": 0.13}, "mean_basin_volumes_Å3": {"Zr": 17.8, "Pt": 25.0, "In": 21.8}}, "ground_state": {"method": "r²SCAN", "program": "our DFT code", "energy_above_hull_meV_per_atom": 18, "magnetic_order": "none"}, "run_times": {"this_property": ["Our DFT code, r²SCAN single point with Bader charges (10 atoms, 512 k-points): 37 s on 4 vCPUs (AMD EPYC)."]}}